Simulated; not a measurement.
{"material": "amorphous Ga₀.₆Mg₀.₄O₁.₁₁N₀.₁₂ on GaN", "family": "amorphous insulators on GaN and silicon carbide", "design": {"channel": "GaN", "host": "Ga", "guest": "Mg", "share": 0.4, "nitrogen": 0.1}, "what": "one cell of amorphous Ga₀.₆Mg₀.₄O₁.₁₁N₀.₁₂", "formula": "Ga35Mg23N7O65", "method": "Quenched from the melt with the learned potential PET-MAD, which also gave the vibrations, and relaxed with its cell in r²SCAN (our DFT code). The gap with vibrations is from one snapshot, so its difference from the gap at rest is noisy. A gap is at Γ. It passes over one filled level for every 20 anions, and up to as many empty ones that are spread over fewer than ten atoms. The optical permittivity is from r²SCAN in VASP.", "check_against_measurements": {"summary": "Barriers for holes were compared with 18 photoemission values from three groups, mostly of simple oxides on GaN. A change of insulator within one group's values was 0.63 eV off, against 1.03 eV for predicting no change, but among the metal oxides alone it was hardly better than predicting no change. Barriers for electrons failed the same check (1.6 eV off, no better than no change), and oxynitrides, the interface's own dipole and the other properties are unchecked.", "properties": {"barrier for holes": {"bar": "missed, with an error in a change of 0.63 eV, where 0.5 was allowed and predicting no change gives 1.03", "least_change_taken_as_resolved": "0.65 eV"}}, "failed": {"barrier for electrons": "an error in a change of 1.63 eV, against a bar of 0.50 and 1.60 for predicting no change"}}, "known_limit": "Against 12 measured cases on GaN and SiC, ten of this method's conduction edges were within about 0.8 eV, as often high as low. MgO's was about 3 eV too low, and that of an oxide of Al and Ti 1.5 eV too high. So a change in the barrier for electrons between insulators was no better than predicting none.", "caveats": ["By our own rule, a cell is partly crystallised if its cations' strongest Bragg peak is over half a perfect crystal's. Glassy ones have 0.15 to 0.4 of it, and some lie between.", "The hybrid's gaps of these glasses can miss those of real films by about 2 eV either way. Silica's is 9.9 eV against a measured 8.9 (Afanas'ev and Stesmans, 2000), and MgO's barriers on GaN are 2.3 eV for holes and 0.1 for electrons, against a measured 1.2 and 2.8 (Supardan and colleagues, 2019)."], "quench_ps": 15.0, "partly_crystallised": false, "density_g_cm3": 4.255, "optical_permittivity_zz": 3.384, "gap_ev": {"r2scan": 2.37, "hse06": 3.412, "dielectric_dependent_pbe0": 4.554, "dielectric_dependent_pbe0_with_vibrations": 4.357}, "cations": {"Ga": {"anions_around": 4.057, "median_bond_angstrom": 1.871}, "Mg": {"anions_around": 4.652, "median_bond_angstrom": 2.04}}, "largest_force_left_ev_angstrom": 0.035, "structure_from_learned_potential": {"lattice_angstrom": [[11.741, 0.0, 0.0], [0.0, 11.741, 0.0], [0.0, 0.0, 11.741]], "sites_fractional": [["O", 0.5794, 0.679, 0.193], ["O", 0.9723, 0.9559, 0.6248], ["Ga", 0.7038, 0.7351, 0.1058], ["O", 0.9413, 0.301, 0.744], ["O", 0.9885, 0.8705, 0.0331], ["Ga", 0.7347, 0.0431, 0.534], ["O", 0.9729, 0.1576, 0.52], ["Mg", 0.9204, 0.6289, 0.8018], ["O", 0.2099, 0.2358, 0.354], ["Ga", 0.9597, 0.2437, 0.1442], ["O", 0.0184, 0.5475, 0.6924], ["Ga", 0.2388, 0.0493, 0.8534], ["O", 0.6156, 0.7155, 0.9793], ["Ga", 0.5501, 0.9583, 0.675], ["O", 0.6941, 0.4587, 0.0645], ["Ga", 0.377, 0.4266, 0.0419], ["O", 0.7241, 0.7281, 0.3902], ["Mg", 0.9852, 0.7322, 0.129], ["Ga", 0.044, 0.0238, 0.5006], ["O", 0.7184, 0.9258, 0.9062], ["Ga", 0.6088, 0.3988, 0.942], ["Ga", 0.4109, 0.5776, 0.8036], ["Ga", 0.858, 0.3489, 0.8656], ["Ga", 0.582, 0.6742, 0.3575], ["O", 0.9435, 0.833, 0.2589], ["O", 0.2761, 0.4809, 0.3005], ["Ga", 0.1792, 0.3598, 0.2586], ["O", 0.0693, 0.415, 0.3581], ["O", 0.9071, 0.4967, 0.9097], ["Mg", 0.9839, 0.1282, 0.9492], ["Ga", 0.6186, 0.9775, 0.1725], ["O", 0.3658, 0.6932, 0.9206], ["O", 0.704, 0.3613, 0.8217], ["O", 0.8372, 0.6571, 0.1002], ["O", 0.2663, 0.1853, 0.7594], ["N", 0.3553, 0.9924, 0.3823], ["O", 0.1307, 0.3928, 0.8522], ["O", 0.2305, 0.7596, 0.3657], ["Ga", 0.3265, 0.0172, 0.5415], ["Ga", 0.2476, 0.6514, 0.0167], ["Mg", 0.8653, 0.8137, 0.6489], ["Mg", 0.0341, 0.9559, 0.1783], ["O", 0.2065, 0.9408, 0.1664], ["Mg", 0.0301, 0.2702, 0.4246], ["Mg", 0.59, 0.5108, 0.181], ["Ga", 0.2355, 0.9076, 0.3144], ["Ga", 0.0674, 0.6541, 0.5863], ["N", 0.9399, 0.7174, 0.5124], ["O", 0.6102, 0.9155, 0.314], ["O", 0.3599, 0.141, 0.1678], ["O", 0.4822, 0.4922, 0.94], ["O", 0.7648, 0.1409, 0.6526], ["N", 0.7594, 0.695, 0.7531], ["Mg", 0.5266, 0.9864, 0.9161], ["Ga", 0.2202, 0.4445, 0.492], ["Mg", 0.433, 0.4177, 0.3404], ["O", 0.4718, 0.7546, 0.4378], ["O", 0.1586, 0.7896, 0.586], ["O", 0.3204, 0.6945, 0.1501], ["O", 0.3524, 0.4271, 0.7541], ["Mg", 0.0422, 0.7802, 0.3811], ["N", 0.141, 0.337, 0.5788], ["Mg", 0.0758, 0.8158, 0.9104], ["O", 0.1876, 0.5909, 0.504], ["Mg", 0.847, 0.9472, 0.0202], ["Ga", 0.0628, 0.3986, 0.7079], ["Mg", 0.3483, 0.9876, 0.0933], ["N", 0.8653, 0.2646, 0.0045], ["Mg", 0.4688, 0.7418, 0.0642], ["Mg", 0.2362, 0.194, 0.0624], ["N", 0.1984, 0.9017, 0.8136], ["Ga", 0.9757, 0.5103, 0.2773], ["O", 0.9872, 0.7783, 0.7707], ["O", 0.4058, 0.9143, 0.6243], ["O", 0.7445, 0.8831, 0.1408], ["O", 0.8387, 0.5094, 0.349], ["O", 0.3566, 0.6721, 0.6921], ["O", 0.5784, 0.5101, 0.3504], ["O", 0.0707, 0.6365, 0.2519], ["O", 0.0947, 0.6628, 0.9879], ["Mg", 0.3068, 0.7136, 0.5352], ["O", 0.1167, 0.2866, 0.1357], ["Ga", 0.2315, 0.6347, 0.2691], ["Ga", 0.4542, 0.4183, 0.6328], ["Ga", 0.6637, 0.7821, 0.8471], ["Ga", 0.4938, 0.91, 0.4102], ["O", 0.9024, 0.245, 0.2906], ["O", 0.9647, 0.4526, 0.1301], ["O", 0.5704, 0.0422, 0.519], ["O", 0.8021, 0.0235, 0.3973], ["O", 0.7185, 0.9229, 0.6473], ["Ga", 0.2318, 0.2115, 0.6076], ["Ga", 0.2686, 0.321, 0.839], ["O", 0.592, 0.0787, 0.7803], ["Ga", 0.8253, 0.6271, 0.4576], ["O", 0.4669, 0.2446, 0.3426], ["O", 0.1814, 0.0582, 0.5819], ["Ga", 0.0952, 0.8787, 0.6968], ["O", 0.3723, 0.1709, 0.539], ["N", 0.6703, 0.1327, 0.1847], ["O", 0.5032, 0.9194, 0.082], ["Ga", 0.8398, 0.509, 0.0537], ["Mg", 0.9298, 0.1445, 0.6797], ["O", 0.8905, 0.0654, 0.8331], ["Ga", 0.7699, 0.1603, 0.3171], ["O", 0.3358, 0.293, 0.9758], ["O", 0.379, 0.4352, 0.499], ["Mg", 0.646, 0.235, 0.7236], ["O", 0.5266, 0.855, 0.7994], ["O", 0.1431, 0.1262, 0.949], ["Mg", 0.5069, 0.2312, 0.1626], ["Mg", 0.7086, 0.418, 0.4236], ["Ga", 0.728, 0.2096, 0.0573], ["Mg", 0.3518, 0.815, 0.7769], ["Mg", 0.7906, 0.8689, 0.3158], ["O", 0.466, 0.4, 0.1675], ["Ga", 0.6808, 0.585, 0.6785], ["O", 0.0924, 0.9538, 0.3728], ["O", 0.6862, 0.2478, 0.4218], ["Ga", 0.5338, 0.2053, 0.4826], ["Ga", 0.3383, 0.1493, 0.3265], ["O", 0.7356, 0.5268, 0.5485], ["O", 0.5557, 0.3034, 0.6061], ["O", 0.5418, 0.5285, 0.71], ["Mg", 0.0794, 0.4793, 0.9895], ["O", 0.2395, 0.4966, 0.0505], ["O", 0.9463, 0.0834, 0.1102], ["O", 0.3696, 0.0305, 0.9359], ["O", 0.5871, 0.2533, 0.0035], ["Ga", 0.751, 0.0229, 0.7816]]}, "structure_after_r2scan": {"lattice_angstrom": [[11.639, -0.064, 0.147], [-0.064, 11.731, 0.097], [0.147, 0.097, 11.829]], "sites_fractional": [["O", 0.5792, 0.6804, 0.1943], ["O", 0.9711, 0.9551, 0.6289], ["Ga", 0.7045, 0.7384, 0.1036], ["O", 0.9443, 0.3015, 0.7461], ["O", 0.9894, 0.8705, 0.0308], ["Ga", 0.7382, 0.0479, 0.5342], ["O", 0.969, 0.1565, 0.5204], ["Mg", 0.9183, 0.6281, 0.7977], ["O", 0.2107, 0.237, 0.3549], ["Ga", 0.9603, 0.2442, 0.1431], ["O", 0.0189, 0.5478, 0.6901], ["Ga", 0.2399, 0.0485, 0.8552], ["O", 0.616, 0.7142, 0.9807], ["Ga", 0.5497, 0.9578, 0.6738], ["O", 0.693, 0.4564, 0.0643], ["Ga", 0.3763, 0.424, 0.042], ["O", 0.7228, 0.7285, 0.3922], ["Mg", 0.9851, 0.7324, 0.1286], ["Ga", 0.0418, 0.0238, 0.5027], ["O", 0.7173, 0.9218, 0.9022], ["Ga", 0.6091, 0.3986, 0.9422], ["Ga", 0.4095, 0.5747, 0.8042], ["Ga", 0.8592, 0.3527, 0.8652], ["Ga", 0.5814, 0.6732, 0.3571], ["O", 0.9431, 0.8339, 0.2564], ["O", 0.2759, 0.4812, 0.3069], ["Ga", 0.1798, 0.3604, 0.2579], ["O", 0.0661, 0.4143, 0.355], ["O", 0.9073, 0.5, 0.9089], ["Mg", 0.9835, 0.1372, 0.9463], ["Ga", 0.6201, 0.9784, 0.1714], ["O", 0.3656, 0.6907, 0.9215], ["O", 0.705, 0.3629, 0.8205], ["O", 0.8362, 0.6569, 0.1001], ["O", 0.2673, 0.1851, 0.7586], ["N", 0.3546, 0.9923, 0.3842], ["O", 0.1303, 0.3942, 0.8526], ["O", 0.2251, 0.7625, 0.3642], ["Ga", 0.3239, 0.0147, 0.5428], ["Ga", 0.2479, 0.6488, 0.022], ["Mg", 0.8651, 0.8126, 0.6481], ["Mg", 0.032, 0.9576, 0.1708], ["O", 0.2057, 0.9459, 0.1686], ["Mg", 0.0294, 0.269, 0.4236], ["Mg", 0.5896, 0.5123, 0.1806], ["Ga", 0.2326, 0.9117, 0.3159], ["Ga", 0.0695, 0.6555, 0.5826], ["N", 0.9407, 0.7177, 0.5118], ["O", 0.6093, 0.9144, 0.3123], ["O", 0.3617, 0.1409, 0.1698], ["O", 0.4825, 0.4912, 0.9381], ["O", 0.7666, 0.1425, 0.6539], ["N", 0.7577, 0.6931, 0.7511], ["Mg", 0.5263, 0.9829, 0.9149], ["Ga", 0.2236, 0.4454, 0.4886], ["Mg", 0.4338, 0.4157, 0.3414], ["O", 0.4682, 0.7524, 0.4375], ["O", 0.1625, 0.7897, 0.5902], ["O", 0.3201, 0.6942, 0.1518], ["O", 0.3515, 0.4248, 0.7558], ["Mg", 0.0391, 0.7819, 0.3769], ["N", 0.1426, 0.3373, 0.5783], ["Mg", 0.0768, 0.812, 0.9096], ["O", 0.1917, 0.5919, 0.5018], ["Mg", 0.8497, 0.9491, 0.0091], ["Ga", 0.0676, 0.4009, 0.7075], ["Mg", 0.3519, 0.9882, 0.0961], ["N", 0.868, 0.2692, 0.0041], ["Mg", 0.4688, 0.7416, 0.066], ["Mg", 0.2361, 0.1893, 0.0652], ["N", 0.1985, 0.903, 0.8125], ["Ga", 0.9745, 0.5087, 0.274], ["O", 0.986, 0.778, 0.7733], ["O", 0.4053, 0.9121, 0.6232], ["O", 0.7469, 0.8859, 0.1367], ["O", 0.8366, 0.5122, 0.347], ["O", 0.3545, 0.6698, 0.6949], ["O", 0.5791, 0.5092, 0.3493], ["O", 0.07, 0.6365, 0.2506], ["O", 0.0957, 0.6617, 0.9912], ["Mg", 0.3111, 0.7136, 0.5391], ["O", 0.119, 0.2843, 0.139], ["Ga", 0.2301, 0.636, 0.2742], ["Ga", 0.4544, 0.4172, 0.6335], ["Ga", 0.6611, 0.7793, 0.8451], ["Ga", 0.4923, 0.9088, 0.4113], ["O", 0.9021, 0.2457, 0.289], ["O", 0.9643, 0.4531, 0.1282], ["O", 0.5727, 0.0426, 0.52], ["O", 0.8024, 0.0235, 0.3964], ["O", 0.7195, 0.9244, 0.6469], ["Ga", 0.2333, 0.2123, 0.6084], ["Ga", 0.2663, 0.3169, 0.8418], ["O", 0.5904, 0.0768, 0.7793], ["Ga", 0.826, 0.6278, 0.4559], ["O", 0.4693, 0.2444, 0.3434], ["O", 0.1787, 0.0598, 0.5827], ["Ga", 0.0959, 0.8792, 0.6977], ["O", 0.3732, 0.168, 0.5392], ["N", 0.6707, 0.134, 0.1857], ["O", 0.5056, 0.9193, 0.082], ["Ga", 0.8398, 0.5098, 0.0533], ["Mg", 0.9315, 0.1475, 0.6818], ["O", 0.888, 0.0667, 0.8378], ["Ga", 0.7686, 0.1596, 0.3155], ["O", 0.3352, 0.2916, 0.9762], ["O", 0.3826, 0.4342, 0.5002], ["Mg", 0.6453, 0.2357, 0.7244], ["O", 0.5245, 0.8528, 0.7986], ["O", 0.1442, 0.1303, 0.9478], ["Mg", 0.5088, 0.2321, 0.1647], ["Mg", 0.7083, 0.4178, 0.4246], ["Ga", 0.7293, 0.212, 0.0577], ["Mg", 0.35, 0.812, 0.7774], ["Mg", 0.7889, 0.8706, 0.3141], ["O", 0.4637, 0.4002, 0.1678], ["Ga", 0.6826, 0.5819, 0.6779], ["O", 0.0891, 0.9547, 0.3763], ["O", 0.6874, 0.2463, 0.4226], ["Ga", 0.5332, 0.2046, 0.4843], ["Ga", 0.3392, 0.1494, 0.3278], ["O", 0.7371, 0.5241, 0.5488], ["O", 0.5557, 0.3019, 0.6065], ["O", 0.5402, 0.5286, 0.7075], ["Mg", 0.0791, 0.4807, 0.9881], ["O", 0.2378, 0.4934, 0.0555], ["O", 0.9455, 0.0856, 0.1064], ["O", 0.3686, 0.0286, 0.9386], ["O", 0.5879, 0.2524, 0.0041], ["Ga", 0.7506, 0.022, 0.7791]]}, "run_times": ["r²SCAN and HSE06 on the channel's crystal in our DFT code (4 atoms): 11 s on 16 vCPUs (Intel Xeon).", "melt, quench and vibrations of the glass with PET-MAD, 6 runs (130 atoms): 2,520 to 3,074 s each on 4 vCPUs (AMD EPYC).", "r²SCAN relaxation of the glass in our DFT code, 6 runs (130 atoms): 175 to 736 s each on 16 vCPUs (Intel Xeon).", "levels of the glass in our DFT code, once with HSE06 and twice with dielectric-dependent PBE0, 6 runs (130 atoms): 606 to 897 s each on 16 vCPUs (Intel Xeon).", "melt and quench of the insulator on the channel with PET-MAD, 10 runs (311 atoms): 611 to 3,548 s each on 16 vCPUs (AMD EPYC, Intel Xeon).", "r²SCAN relaxation of the stack in our DFT code, 10 runs (401 atoms): 311 to 645 s each on 16 vCPUs (AMD EPYC, Intel Xeon)."]}